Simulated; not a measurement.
{"formula": "ErCd3", "space_group": "Cmcm", "property": "plasma frequency and Fermi velocity", "method": {"name": "r²SCAN", "program": "Our DFT code and BoltzTraP2 26.3.1", "known_error": "In our tests on 28 metals, its plasma frequencies missed the measured ones by 13% in the median and were mostly too high, most of all in the magnets Fe and FeSn, at 1.7 and 2.6 times the measured."}, "notes": ["BoltzTraP2 interpolated the bands from 1255 irreducible k-points. The sums over the Fermi surface are at 300 K, without spin–orbit coupling. The plasma frequency is Drude's, unscreened. All electrons are taken to have one mean free path λ, which isn't calculated. Correlations that make electrons heavier are left out.", "The remaining notes are on the crystal's structure and ground state.", "Er is calculated as trivalent, with its 4f electrons held in the core, so their moment and levels are left out. Its PAW file is pslibrary's, regenerated with an added f projector that was set by agreement with VASP."], "caution": "The crystal's structure or ground state is in some doubt; see the notes after the results.", "structure": {"cell": {"a": 7.085, "b": 10.733, "c": 4.796}, "sites": [["Er", "4c", 0, 0.1338, 0.25], ["Cd", "4c", 0, 0.6763, 0.25], ["Cd", "8g", 0.215, 0.4053, 0.25]], "relaxed_in": "r²SCAN", "starting_structure": "a calculated one from the Materials Project"}, "values": {"plasma_frequency_eV": 4.83, "rms_fermi_velocity_1e5_m_per_s": 7.05, "resistivity_times_mean_free_path_1e-16_ohm_m2": 15.8, "lowest_plasma_frequency_eV": 3.97, "highest_plasma_frequency_eV": 5.57, "resistivity_times_mean_free_path_along_best_axis_1e-16_ohm_m2": 11.5, "resistivity_times_mean_free_path_along_worst_axis_1e-16_ohm_m2": 21.7}, "ground_state": {"method": "r²SCAN", "program": "our DFT code", "energy_above_hull_meV_per_atom": 0, "magnetic_order_without_4f_moments": "none"}, "notes_on_the_results": {"notes": ["The plasma frequency is 5.57 eV along c, 4.80 along b and 3.97 along a, with a root mean square of 4.83. On their own k-mesh, these sums have 0.41 states per eV and atom at the Fermi level.", "The resistivity times λ is 11.5 × 10⁻¹⁶ Ω m² along c, 17.5 along b and 21.7 along a, with a harmonic mean of 15.8.", "The remaining notes are on the crystal's structure and ground state.", "Learned potentials relaxed some other structures of this formula and put them higher, and DFT didn't calculate them, so one may still be lower."]}, "run_times": {"this_property": ["Our DFT code, r²SCAN single point with band energies (8 atoms, 252 k-points, bands at 80 k-points): 29 s on 4 vCPUs (AMD EPYC).", "Our DFT code, r²SCAN single point with band energies, 6 runs (8 atoms, 252 k-points): from 11 s (bands at 320 k-points) to 30 s (bands at 1,255 k-points) on 16 vCPUs (AMD EPYC), summing to 1.7 min.", "BoltzTraP2, band interpolation and Boltzmann transport, 4 runs (8 atoms, 5 bands): from 6 s (80 irreducible k-points) to 13 s (1,255 irreducible k-points) on 4 vCPUs (AMD EPYC), summing to 33 s.", "Together these used 31 vCPU-minutes."]}}